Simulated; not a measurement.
{"formula": "TlSO2Br", "space_group": "Pmmn", "property": "refractive index and optical absorption", "method": {"name": "r²SCAN+rVV10 by independent particles, moved to HSE06's gap, without excitons, local fields, phonons or spin–orbit coupling", "program": "dft", "known_error": "In our tests on 54 crystals with direct gaps over 1.2 eV, it missed the refractive index measured below the gap by 3% on average, while Abbe numbers were about a quarter too high, and absorption near the edge was often only half the measured."}, "notes": ["Local fields would lower the index and the absorption most for light polarised perpendicular to its layers. In our tests on four layered semiconductors, that index less the one within the layers was 0.2 to 0.6 too high, so a large birefringence may be half the real one, and a small one many times too small or of the wrong sign. If p, d or f levels of Tl form a band edge, spin–orbit coupling mixes them, which can shrink the spread between polarisations.", "The onsets share the error of HSE06's gap. In our tests on 150 semiconductors to which it gave 1 to 4 eV, HSE06 missed the measured gap by 0.3 eV on average, and was up to about 1 eV too narrow in ionic ones.", "In our tests on five halides of Tl or Pb, HSE06's gap with the coupling was 0.4 to 1.0 eV narrower than the measured one.", "Coordinates of k are in the reciprocal axes of the conventional cell.", "The remaining notes are on the crystal's structure and ground state.", "The gap in r²SCAN+rVV10 is typically 20 to 30% too narrow, by our tests."], "values": {"refractive_index_at_long_wavelengths": 2.17, "electronic_permittivity": 4.71, "refractive_index_at_589_nm": 2.42, "refractive_index_at_589_nm_by_polarisation": {"along a": 2.93, "along b": 2.17, "along c": 2.06}, "birefringence_at_long_wavelengths": 0.455, "birefringence_at_589_nm": 0.868, "abbe_number": null, "onset_of_direct_absorption_at_1_per_μm_eV": 2.68, "onset_above_band_gap_eV": 0.03, "onset_of_direct_absorption_at_10_per_μm_eV": 2.68, "direct_absorption_at_589_nm_per_μm": 0, "efficiency_of_an_ideal_solar_cell_0.5_μm_thick_by_direct_absorption_percent": 9.1}, "structure": {"origin_choice": 2, "cell": {"a": 5.26, "b": 5.906, "c": 7.279}, "sites": [["Tl", "2a", 0.25, 0.25, 0.242], ["S", "2a", 0.25, 0.25, 0.7473], ["Br", "2b", 0.25, 0.75, 0.4306], ["O", "4e", 0.25, 0.0434, 0.858]], "relaxed_in": "r²SCAN+rVV10", "starting_structure": "a calculated one, made by putting other elements into a structure from the Materials Project or the Crystallography Open Database and relaxing it with the learned potential PET-OMat"}, "ground_state": {"method": "r²SCAN+rVV10", "program": "dft", "energy_above_hull_meV_per_atom": 50, "magnetic_order": "none"}, "notes_on_the_results": {"notes": ["Every transition is moved up by 0.70 eV, which makes the least direct gap 2.68 eV, as in HSE06. The band gap in HSE06 is 2.65 eV, and without phonons nothing is absorbed between the two.", "The transition across r²SCAN+rVV10's least direct gap, at the zone-boundary point k = (0.5, 0.5, 0.5), is allowed: its Kane energy 2|p|²/m is 2.08 eV, as a mean over polarisations (6.0 along a, 0.22 along b and 0.00 along c). Several states lie at each end, and the Kane energy is summed over those at one end.", "Some polarisation reaches 1 per μm at 2.68 eV, and at 2.81 eV all of them do, a spread of 0.13 eV. By axis, it is first reached at 2.68 eV along a, 2.69 eV along b and 2.81 eV along c.", "Up to 10 eV, the mean ε₂, smoothed by 0.1 eV, has peaks of 5.7 at 2.9 eV, 4.9 at 6.6 eV and 4.6 at 7.4 eV.", "The mean index rises by 0.4655 from 656 to 486 nm, for an Abbe number of 3.1, which doesn't count, since the crystal absorbs at or near those wavelengths.", "Sunlight (AM1.5G) offers 4.5 mA/cm² above the band gap of 2.65 eV, of which a film 500 nm thick on a mirror, with no reflection at its front, absorbs 4.2. With only the radiative loss of a perfect absorber with that gap, a film's efficiency would be 9.1%.", "The remaining notes are on the crystal's structure and ground state.", "The crystal's relaxation began in space group P2_1/m with 10 atoms in the primitive cell, and ended within 0.03 Å of the higher symmetry of space group Pmmn."]}, "run_times": {"this_property": ["HSE06 single point with band energies (10 atoms, 54 k-points, bands at 6 k-points): 11 s on 16 vCPUs (AMD EPYC).", "r²SCAN+rVV10 single point with independent-particle optics (10 atoms, 72 k-points, 36-point k-mesh for the optics, 81 bands, k·p interpolation between the k-points): 54 s on 4 vCPUs (Intel Xeon).", "r²SCAN+rVV10 single point with independent-particle optics (10 atoms, 72 k-points, 1 k-point for the optics, 18 empty bands): 29 s on 4 vCPUs (Intel Xeon).", "Together these used 8.5 vCPU-minutes."]}}